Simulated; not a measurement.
{"formula": "Sc2Pd5Zn", "space_group": "Pbam", "property": "relaxed structure and formation energy", "method": {"name": "r²SCAN", "program": "dft", "known_error": "On alloys and other crystals with few anions or none in our tests, it missed measured formation enthalpies by 0.05 eV per atom and volumes by 1.5% on average. Its competing phases and elements may have used any of our builds. Put on one zero, their energies agreed within 0.13 meV per atom in nine of ten, but about one magnetic run in fifty ended in another state."}, "notes": ["A learned potential took the relaxation's first steps, and DFT finished it. No distortion of lower symmetry was looked for, except any that an order of spins or orbitals brings, so the crystal may be unstable against one.", "The hull is built from a list of measured and predicted phases of these elements, in the same method. Most of those were relaxed by a learned potential and then loosely by DFT, which in a few left the potential's cell as it was.", "In our tests the cohesive energies of 22 transition metals missed by 0.4 eV per atom on average, and a compound carries its elements' errors in proportion.", "The states at the Fermi level are averaged over about 0.1 eV.", "A label such as Pd1 counts that element's sites, in the structure's order.", "The formation energy is relative to hcp Sc (ferromagnetic in r²SCAN, unlike the real metal; the moments lower that metal by about 40 meV per Sc atom), fcc Pd (ferromagnetic in r²SCAN, unlike the real metal; the moments lower that metal by about 10 meV per Pd atom) and hcp Zn.", "Our list of phases has no other structure of this formula, so none was compared."], "values": {"formation_energy_eV_per_atom": -0.894, "energy_above_hull_meV_per_atom": 0, "cohesive_energy_eV_per_atom": 4.65, "band_gap_eV": 0.0, "states_at_fermi_level_per_eV_per_atom": 0.16, "unenhanced_sommerfeld_coefficient_mJ_per_K2_per_mol_of_atoms": 0.39, "density_g_per_cm3": 9.19, "volume_Å3_per_atom": 15.52, "magnetic_order": "none", "dimensions_of_bonding": 3, "is_polar": false, "nearest_neighbours_Å": {"Pd–Zn": 2.64, "Sc–Pd": 2.74}, "neighbours": {"Sc": "10 Pd at 2.74 to 2.82 Å and 2 Zn at 3.02 Å [cuboctahedron]", "Pd1": "4 Sc at 2.76 Å, 2 Zn at 2.79 Å and 6 Pd (2 at 2.81 and 4 at 2.88 Å) [cuboctahedron]", "Pd2": "2 Zn at 2.64 Å, 4 Sc (1 at 2.76, 2 at 2.78 and 1 at 2.82 Å) and 6 Pd (2 at 2.87, 2 at 2.88 and 2 at 2.90 Å) [cuboctahedron]", "Pd3": "1 Zn at 2.72 Å, 4 Sc (2 at 2.74 and 2 at 2.78 Å) and 7 Pd at 2.79 to 2.90 Å [cuboctahedron]", "Zn": "8 Pd (4 at 2.64, 2 at 2.72 and 2 at 2.79 Å) and 4 Sc at 3.02 Å [cuboctahedron]"}, "shortest_distances_of_other_pairs_Å": {"Sc–Sc": 3.74}, "lowest_mixture_of_other_formulas": [{"formula": "Sc2Pd5", "space_group": "Pnma", "share_of_atoms": 0.583, "formation_energy_eV_per_atom": -0.899, "structure_is_by_analogy": true}, {"formula": "ScPd2Zn", "space_group": "I4/mmm", "share_of_atoms": 0.333, "formation_energy_eV_per_atom": -0.81, "structure_is_from": "OQMD"}, {"formula": "PdZn", "space_group": "P4/mmm", "share_of_atoms": 0.083, "formation_energy_eV_per_atom": -0.596, "structure_is_from": "the Materials Project"}], "energy_above_that_mixture_meV_per_atom": -50}, "structure": {"cell": {"a": 5.576, "b": 11.004, "c": 4.047}, "sites": [["Sc", "4g", 0.2033, 0.1366, 0], ["Pd", "2b", 0, 0, 0.5], ["Pd", "4g", 0.2072, 0.3877, 0], ["Pd", "4h", 0.0467, 0.7457, 0.5], ["Zn", "2d", 0, 0.5, 0.5]], "relaxed_in": "r²SCAN", "before_relaxation": {"source": "a guess, made by putting other elements into another crystal's structure, and relaxing or resizing it with learned potentials", "space_group": "Pbam", "cell": {"a": 5.582, "b": 11.078, "c": 4.049}, "sites": [["Sc", "4g", 0.2014, 0.1371, 0], ["Pd", "2b", 0, 0, 0.5], ["Pd", "4g", 0.2052, 0.3891, 0], ["Pd", "4h", 0.048, 0.7453, 0.5], ["Zn", "2d", 0, 0.5, 0.5]]}}, "notes_on_the_results": {"notes": ["The relaxed crystal is itself among the listed phases, one built by analogy with a form of Sc₂Pd₅Al.", "No lower state came from starting with parallel spins.", "It has no gap, as the valence and conduction bands overlap, by at least 0.55 eV."]}, "run_times": {"relaxation_and_ground_state": ["The learned potential PET-MAD, first guess at the structure, which DFT may not use (16 atoms): 10 s on 4 vCPUs (AMD EPYC).", "r²SCAN single point, 2 runs (16 atoms): 27 s (32 k-points, spin-polarised) and 33 s (140 k-points, light settings) on 4 vCPUs.", "r²SCAN single point, 3 runs (16 atoms): from 9 s (140 k-points, spin-polarised, light settings) to 13 s (378 k-points) on 16 vCPUs (AMD EPYC), summing to 33 s.", "r²SCAN relaxation, 2 runs (16 atoms): 12 s (168 k-points, 5 steps) and 19 s (378 k-points, 4 steps) on 16 vCPUs (AMD EPYC).", "r²SCAN single point with band energies, 3 runs (16 atoms, 180 k-points): from 12 s (bands at 34 k-points) to 34 s (bands at 534 k-points) on 16 vCPUs (AMD EPYC), summing to 59 s.", "r²SCAN single point with band energies (16 atoms, 180 k-points, bands at 15 k-points): 31 s on 4 vCPUs (Intel Xeon).", "Together these used 40 vCPU-minutes."]}}